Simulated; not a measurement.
{"material": "amorphous Si₇₁H₁₉O₁₀ at 2.207 g/cm³", "nominal_atomic_percent": {"H": 19.0, "O": 10.0, "Si": 71.0}, "how_its_cells_were_made": "Learned potentials (NEPs) cooled 6 melts of about 116 atoms (starting temperature 2500 to 3100 K) at 5.4 to 110 K/ps, at the stated density. Of several coolings of each, the amorphous one of lowest energy was annealed by the learned potential PET-MAD. The amorphous ones were 6 from NEP89. VASP, in r²SCAN+rVV10 without spin, then relaxed each glass's atoms at 0 K. Springs hindered gas molecules from forming while it was hot, and O from bonding to C or H. The density is an input. So fast a quench leaves far more dangling bonds than a real film has, and the composition may really crystallise or unmix.", "cell": "Number 6 of 6. One cell's values scatter about the glass's.", "atoms_in_the_cell": {"H": 22, "O": 11, "Si": 81}, "structure": {"method": "A learned potential's quench, last relaxed in r²SCAN+rVV10 by our DFT code.", "cubic_cell_side_angstrom": 12.3, "positions_angstrom": {"H": [[4.27, 4.36, 10.85], [7.51, 6.44, 1.85], [11.64, 4.03, 0.92], [3.65, 11.72, 1.97], [6.24, 7.22, 10.57], [2.92, 8.81, 0.49], [0.58, 1.65, 2.53], [4.39, 2.69, 12.03], [2.29, 5.71, 11.14], [5.74, 1.03, 11.54], [0.85, 5.76, 0.26], [4.74, 10.85, 11.62], [2.14, 6.81, 1.57], [4.68, 7.7, 0.05], [2.79, 1.18, 0.66], [2.02, 3.15, 11.77], [3.83, 9.86, 3.49], [6.23, 1.67, 9.77], [0.72, 1.18, 0.24], [2.62, 3.36, 6.82], [12.09, 3.72, 3.61], [7.7, 7.69, 12.2]], "O": [[9.62, 3.11, 3.0], [7.18, 4.27, 2.78], [6.19, 4.49, 0.37], [7.63, 2.14, 1.45], [8.74, 7.57, 9.57], [4.61, 3.62, 2.37], [5.34, 6.1, 2.3], [7.62, 3.09, 10.92], [7.92, 5.68, 11.06], [8.82, 4.25, 0.71], [9.94, 5.28, 9.43]], "Si": [[1.02, 10.81, 1.9], [11.91, 0.87, 11.61], [5.66, 9.23, 1.61], [5.8, 3.67, 5.45], [11.5, 5.02, 6.49], [2.41, 5.44, 4.43], [4.07, 9.15, 9.51], [11.04, 10.62, 1.31], [1.57, 12.15, 8.59], [2.65, 8.49, 7.8], [1.21, 9.08, 3.51], [3.3, 0.78, 9.84], [4.0, 3.56, 3.92], [12.29, 11.33, 10.1], [5.0, 7.73, 5.45], [1.77, 2.53, 5.9], [8.7, 2.19, 7.74], [4.07, 11.87, 5.82], [8.61, 7.16, 2.51], [7.61, 5.2, 5.81], [8.38, 3.43, 2.04], [0.53, 4.15, 4.82], [6.01, 9.99, 8.6], [11.61, 8.72, 6.97], [7.26, 10.52, 10.59], [0.43, 1.08, 6.98], [3.17, 6.63, 6.39], [10.04, 10.21, 3.34], [9.73, 9.85, 7.71], [10.56, 8.9, 12.07], [10.92, 7.05, 5.47], [8.9, 12.17, 10.55], [10.89, 1.63, 8.16], [7.62, 4.36, 11.9], [4.64, 9.91, 4.74], [11.42, 8.15, 3.43], [0.59, 5.46, 8.46], [10.4, 11.77, 8.83], [8.68, 7.05, 4.86], [11.71, 5.36, 0.24], [2.43, 10.68, 7.01], [5.23, 1.57, 8.68], [3.46, 10.94, 10.82], [7.95, 0.52, 1.36], [2.02, 9.88, 12.28], [7.54, 9.14, 0.22], [6.5, 8.03, 7.28], [8.7, 2.16, 10.09], [5.89, 12.02, 7.32], [8.04, 9.41, 2.49], [7.97, 0.42, 6.4], [8.18, 9.04, 6.05], [6.91, 10.17, 4.37], [11.04, 2.54, 10.27], [0.7, 10.05, 5.6], [3.07, 5.1, 8.16], [3.1, 1.34, 4.43], [9.79, 12.23, 4.76], [12.1, 12.13, 5.13], [1.17, 0.48, 3.25], [9.46, 3.79, 6.25], [5.81, 4.62, 1.94], [5.08, 3.82, 7.72], [6.28, 12.11, 12.17], [2.53, 7.24, 2.94], [3.57, 5.59, 10.38], [9.99, 0.09, 0.33], [4.84, 7.49, 3.01], [9.16, 9.1, 9.95], [4.82, 7.44, 10.88], [5.11, 11.48, 1.79], [0.62, 7.88, 8.77], [3.06, 2.08, 11.81], [6.81, 5.7, 7.95], [11.36, 4.83, 10.19], [7.01, 1.78, 4.77], [0.28, 9.11, 10.86], [9.27, 2.27, 4.41], [6.74, 12.25, 3.32], [10.64, 7.14, 1.37], [8.48, 5.99, 9.57]]}}, "density": {"method": "It's an input.", "g_per_cm3": 2.21}, "pressure": {"method": "The static pressure at that density, in r²SCAN+rVV10 by our DFT code.", "known_error": "It was within 1.5 GPa of VASP's in 19 films. It depends on the quench, and isn't a prediction of a deposited film's stress.", "gpa": 1.8}, "thermal_conductivity": {"method": "Calculated by the harmonic theory of Allen and Feldman, in r²SCAN+rVV10 without spin, by our plane-wave PAW DFT code. That relaxed the cell's atoms again at its volume, to 0.003 eV/Å, and found its force constants by perturbation theory, at 500 eV and the k-point (¼, ¼, ¼). They were interpolated to 4×4×4 wavevectors, with the long-ranged forces of the Born charges. A mode's diffusivity sums its couplings to the others by the heat flux, and we gave that sum's delta function a Gaussian's standard deviation of 1.2 meV, which is four spacings of the lower half of the modes. The modes have Bose–Einstein statistics, and the structure is frozen at every temperature. Anharmonicity, the long free paths of sound waves, any electrons' heat and a film's interfaces are left out.", "known_error": "It failed its check, and can read far too low. For 17 films of silicon nitride, silicon and carbon at room temperature, it gave a median 0.7 of the measured value, and 0.4 to 1.0 for eight in ten. It told them apart no better than one constant does. Hydrogenated silicon came out at a third of the measured value, and a bulk diamond-like carbon at under a tenth. Three carbon films read 0.8 to 1.5 at room temperature, and 0.4 to 0.9 at 100 K.", "at_300_k_w_per_m_k": 0.588, "along_x_y_and_z_at_300_k_w_per_m_k": [0.521, 0.612, 0.63], "by_temperature_w_per_m_k": {"100 K": 0.367, "150 K": 0.471, "200 K": 0.53, "250 K": 0.565, "300 K": 0.588, "400 K": 0.613, "500 K": 0.626, "600 K": 0.633}}, "dielectric_response": {"method": "Perturbation theory in r²SCAN+rVV10 by our DFT code, on a shifted 2×2×2 mesh, with the ions' part from the harmonic modes at Γ. One soft mode can dominate that part in a cell.", "known_error": "These weren't checked against measurements, and defect levels in a quenched cell's gap can inflate them. In 16 cells the electronic constant was a median 7% above that of a method in VASP, and the static one 11%.", "electronic_dielectric_constant": 13.5, "static_dielectric_constant": 15.4, "mean_born_charges_e": {"H": -0.52, "O": -2.44, "Si": 0.47}}, "run_times": ["r²SCAN+rVV10 relaxation, perturbation theory with a field and Allen–Feldman sums in our DFT code (114 atoms): 1,848 s on 16 vCPUs (AMD EPYC)."]}